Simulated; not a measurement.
{"material": "amorphous Si₈₅Ge₁₅ oxide", "family": "silicate glasses and oxynitrides", "design": {"base": "Si", "second": "Ge", "second_percent": 15, "third": null, "third_percent": 0, "fourth": null, "fourth_percent": 0, "nitrogen": 0}, "nominal_atomic_percent": {"Ge": 5.0, "O": 66.67, "Si": 28.33}, "method": "One cell of this glass, which learned potentials quenched from the melt and DFT then relaxed. One cell's values scatter about the glass's. Springs kept the hot anions from pairing. So fast a quench leaves more disorder than a real glass has, and the composition may really crystallise or unmix. VASP then calculated the cells in r²SCAN+rVV10 at one k-point, without spin. A cell counts as relaxed if no force is over 0.15 eV/Å. A learned potential proposes how the ions follow a strain or a field, and directions in which it slides are pinned. That can leave one cell's modulus a fifth too high. The moduli are Voigt's averages, an upper bound. Neighbours are counted within 1.32 times the cation's usual distance to its three nearest anions, and their means are over the cations. The mean bond length averages each kind of bond's median. The formation energy is from the elements' crystals and molecules, whose runs had their own cutoff and k-meshes, with no correction. The electrons' responses are plain r²SCAN's. The spectrum is of independent electrons on a finer mesh, with the empty bands raised by HSE06's shift. Tauc's line is fitted where α is 30,000 to 100,000 per cm, and no gap is given where it ends well below the cells' lowest transitions. The index is at 633 nm, from ε∞ in a finite field, with that spectrum's dispersion.", "check_against_measurements": {"summary": "Against measurements on dense films and bulk glasses of oxides and oxynitrides, this method's mean error, and its root-mean-square error in a change, were: density 1% low and 5% (45 cases); Young's modulus 18% low and 21% (29 cases); index 1% high and 3% (34 cases); dielectric constant κ 3% low and 37% (76 cases); Tauc gap 13% low and 23% (31 cases, and 1 with no value). Over amorphous materials of all sorts, they were 1% high and 2% for 50 bond lengths, and 1% high and 13% for 53 coordination numbers. No formation energy or thermal conductivity was compared.", "properties": {"density": {"bar": "met", "least_change_taken_as_resolved": "12%"}, "Young's modulus": {"bar": "missed, with an error in a change of 21% (23% among films), against a bar of 11% and 64% for predicting no change", "least_change_taken_as_resolved": "26%"}, "refractive index": {"bar": "missed, with an error in a change of 4.1% among films, against a bar of 3.5% and 19% for predicting no change", "least_change_taken_as_resolved": "7%"}, "dielectric constant κ": {"bar": "missed, with an error in a change of 37% (45% among films), against a bar of 15% and 90% for predicting no change", "least_change_taken_as_resolved": "57%"}, "Tauc gap": {"bar": "missed, with an error in a change of 23%, against a bar of 9% and 39% for predicting no change", "least_change_taken_as_resolved": "26%"}, "mean bond length": {"bar": "missed, with an error in a change of 2.7% among films, against a bar of 2% and 22% for predicting no change", "least_change_taken_as_resolved": "4%"}, "mean coordination number": {"bar": "missed, with an error in a change of 13% (15% among films), against a bar of 10% and 69% for predicting no change", "least_change_taken_as_resolved": "17%"}}}, "atoms_in_the_cell": {"Ge": 5, "O": 66, "Si": 28}, "density_g_per_cm3": 2.652, "youngs_modulus_gpa": 62.458, "mean_coordination": 4.0, "mean_bond_length_angstrom": 1.644, "formation_energy_ev_per_atom": -2.75, "static_dielectric_constant": 4.621, "refractive_index": 1.525, "tauc_gap_ev": 6.108, "bulk_modulus_gpa": 39.916, "shear_modulus_gpa": 25.201, "electronic_dielectric_constant": 2.298, "hse06_gap_between_levels_at_gamma_ev": 6.266, "failures": [], "structure_from_the_learned_potential": {"cubic_cell_side_angstrom": 11.171, "positions_angstrom": {"Ge": [[5.709, 5.482, 4.373], [1.605, 2.087, 0.723], [4.97, 6.996, 8.044], [10.491, 1.211, 2.662], [10.133, 8.362, 0.401]], "O": [[2.398, 5.337, 3.501], [10.505, 9.115, 5.895], [0.025, 9.669, 0.824], [4.754, 2.258, 4.437], [9.42, 1.317, 7.68], [4.832, 11.001, 5.912], [3.229, 6.789, 7.786], [6.497, 9.506, 10.608], [0.96, 8.163, 7.725], [5.377, 8.133, 6.705], [1.377, 2.735, 10.318], [9.16, 7.97, 1.79], [2.377, 4.33, 5.904], [9.66, 7.442, 8.001], [7.926, 2.314, 5.318], [4.884, 7.62, 9.708], [7.223, 8.073, 8.606], [1.192, 3.095, 7.802], [6.299, 6.909, 3.433], [3.618, 3.757, 8.244], [10.249, 10.051, 8.241], [7.228, 10.206, 1.759], [8.405, 5.935, 9.993], [3.88, 0.605, 2.817], [6.946, 5.99, 0.938], [10.01, 3.491, 6.251], [1.009, 5.19, 9.575], [0.198, 4.086, 2.755], [7.854, 3.469, 7.67], [6.513, 0.822, 3.383], [4.3, 5.942, 5.259], [4.667, 10.331, 0.891], [11.118, 1.907, 1.205], [0.413, 11.084, 3.029], [10.199, 3.493, 8.991], [8.839, 1.089, 2.099], [5.622, 5.368, 8.344], [8.803, 10.614, 3.978], [2.372, 9.656, 2.117], [8.32, 10.274, 6.426], [3.165, 1.855, 6.49], [5.276, 4.836, 2.767], [4.603, 6.995, 1.171], [5.425, 2.483, 1.644], [3.084, 9.259, 6.75], [9.37, 4.968, 1.186], [1.967, 7.005, 5.552], [8.966, 3.957, 3.667], [9.018, 8.561, 10.292], [4.072, 5.23, 10.465], [0.12, 8.504, 3.189], [10.43, 1.876, 4.271], [6.633, 4.587, 5.54], [5.312, 10.057, 8.291], [2.441, 3.139, 1.866], [5.738, 2.248, 6.768], [7.48, 3.56, 0.12], [5.333, 3.058, 10.072], [10.168, 6.201, 3.447], [1.547, 5.427, 1.014], [2.471, 7.254, 10.682], [7.758, 10.779, 8.82], [11.044, 7.022, 10.975], [6.531, 0.944, 11.168], [2.493, 0.613, 0.558], [8.787, 8.173, 4.402]], "Si": [[9.404, 2.949, 7.683], [9.088, 9.561, 5.19], [6.972, 3.187, 6.321], [8.065, 5.085, 0.212], [2.317, 7.821, 6.928], [2.721, 5.649, 5.051], [3.337, 10.868, 1.603], [0.643, 3.648, 9.217], [7.826, 0.071, 2.845], [1.694, 4.515, 2.316], [4.027, 6.821, 10.823], [1.238, 6.21, 10.819], [5.773, 6.23, 2.006], [9.365, 2.925, 4.862], [4.615, 1.467, 5.88], [6.224, 10.6, 0.542], [2.616, 3.263, 7.088], [8.589, 7.391, 9.24], [9.838, 7.739, 3.244], [6.199, 2.531, 0.184], [5.144, 1.608, 2.998], [9.933, 4.808, 2.697], [8.968, 10.954, 7.789], [0.757, 9.699, 2.294], [4.661, 9.652, 6.852], [4.7, 4.327, 9.271], [6.683, 9.59, 9.038], [10.633, 8.666, 7.469]]}}, "structure_relaxed_by_dft": {"cubic_cell_side_angstrom": 11.136, "positions_angstrom": {"Ge": [[5.705, 5.46, 4.357], [1.614, 2.085, 0.713], [4.978, 6.971, 8.001], [10.47, 1.223, 2.669], [10.078, 8.345, 0.398]], "O": [[2.409, 5.345, 3.472], [10.487, 9.094, 5.88], [11.131, 9.663, 0.828], [4.745, 2.276, 4.426], [9.402, 1.318, 7.665], [4.824, 10.97, 5.882], [3.235, 6.754, 7.751], [6.469, 9.445, 10.585], [0.962, 8.123, 7.727], [5.375, 8.117, 6.658], [1.393, 2.736, 10.273], [9.102, 7.931, 1.782], [2.365, 4.316, 5.864], [9.623, 7.413, 7.959], [7.893, 2.295, 5.32], [4.877, 7.602, 9.663], [7.184, 8.034, 8.559], [1.164, 3.093, 7.762], [6.313, 6.876, 3.413], [3.594, 3.746, 8.207], [10.219, 10.014, 8.232], [7.241, 10.16, 1.756], [8.381, 5.898, 9.941], [3.836, 0.622, 2.821], [6.917, 5.947, 0.911], [9.954, 3.512, 6.249], [1.017, 5.192, 9.526], [0.209, 4.068, 2.761], [7.812, 3.452, 7.68], [6.475, 0.807, 3.365], [4.302, 5.926, 5.247], [4.668, 10.289, 0.926], [11.092, 1.907, 1.201], [0.431, 11.061, 3.034], [10.158, 3.496, 8.992], [8.813, 1.112, 2.108], [5.621, 5.337, 8.302], [8.792, 10.588, 3.971], [2.361, 9.608, 2.109], [8.293, 10.239, 6.422], [3.134, 1.839, 6.459], [5.251, 4.813, 2.752], [4.591, 6.988, 1.167], [5.402, 2.471, 1.624], [3.074, 9.229, 6.733], [9.354, 4.944, 1.169], [1.957, 6.992, 5.529], [8.923, 3.925, 3.642], [8.963, 8.532, 10.248], [4.067, 5.214, 10.428], [0.096, 8.476, 3.179], [10.411, 1.881, 4.284], [6.631, 4.579, 5.534], [5.286, 10.027, 8.269], [2.457, 3.137, 1.855], [5.701, 2.247, 6.765], [7.472, 3.525, 0.105], [5.318, 3.035, 10.025], [10.115, 6.17, 3.445], [1.521, 5.414, 1.002], [2.466, 7.25, 10.646], [7.727, 10.745, 8.811], [10.997, 7.016, 10.922], [6.52, 0.922, 11.13], [2.496, 0.605, 0.547], [8.742, 8.145, 4.408]], "Si": [[9.368, 2.949, 7.684], [9.064, 9.535, 5.184], [6.942, 3.179, 6.323], [8.049, 5.051, 0.194], [2.31, 7.791, 6.914], [2.72, 5.642, 5.027], [3.324, 10.825, 1.608], [0.642, 3.65, 9.185], [7.806, 0.078, 2.842], [1.699, 4.509, 2.304], [4.021, 6.809, 10.782], [1.231, 6.209, 10.773], [5.759, 6.207, 1.99], [9.327, 2.921, 4.861], [4.592, 1.467, 5.86], [6.22, 10.545, 0.551], [2.591, 3.252, 7.051], [8.553, 7.355, 9.197], [9.781, 7.707, 3.237], [6.185, 2.508, 0.169], [5.115, 1.613, 2.986], [9.902, 4.781, 2.684], [8.941, 10.923, 7.786], [0.747, 9.67, 2.292], [4.649, 9.626, 6.824], [4.686, 4.306, 9.23], [6.653, 9.551, 9.016], [10.607, 8.634, 7.453]]}}, "run_times": ["melt and quench on the learned potential PET-MAD-S 1.6 (with VASP's single points, to correct its pressure), 6 runs (99 atoms): 6,805 to 8,438 s each on 4 vCPUs (AMD EPYC).", "r²SCAN+rVV10 relaxation in VASP, 6 runs (99 atoms): 420 to 980 s each on 16 vCPUs (AMD EPYC).", "r²SCAN response to a field in VASP, 4 runs (99 atoms): 1,297 to 1,953 s each on 16 vCPUs (AMD EPYC).", "r²SCAN+rVV10 force constants in VASP, 4 runs (99 atoms): 643 to 1,640 s each on 16 vCPUs (AMD EPYC).", "r²SCAN+rVV10 elastic constants in VASP, 6 runs (99 atoms): 1,588 to 2,943 s each on 16 vCPUs (AMD EPYC).", "HSE06 levels in VASP, 4 runs (99 atoms): 151 to 218 s each on 16 vCPUs (AMD EPYC).", "r²SCAN optical spectrum in VASP, 4 runs (99 atoms): 483 to 1,256 s each on 16 vCPUs (AMD EPYC, Intel Xeon).", "r²SCAN response to a field in VASP (again, by damped steps, as the Born charges had missed their sum rule), 3 runs (99 atoms): 1,747 to 2,815 s each on 16 vCPUs (AMD EPYC, Intel Xeon)."]}